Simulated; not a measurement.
{"formula": "Y2CuO4", "space_group": "Cmce", "property": "electronic permittivity and Born charges", "method": {"name": "HSE06 perturbation theory, with the ions held, on the structure from r²SCAN, in its magnetic order", "program": "dft", "known_error": "In our tests of HSE06 on 15 magnetic insulators, beside four in which it gave no value or didn't finish, the electronic permittivity was typically 6% from the measured one, and no crystal's mean error was much over 10%, except in two compounds of Eu, whose values were 20 and 51% too high."}, "notes": ["The indices and the reflectance, at normal incidence, hold well below the gap and above the vibrations, and the polarisability is by Clausius and Mossotti's relation. A single permittivity is a mean over directions, and the single index and the reflectance follow from the mean electronic permittivity. The principal indices are listed lowest first, and the birefringence is their spread.", "Tensors have x along a and y in the plane of a and b, and a Born tensor is that of the atom at its site's listed position, with a row for each direction of the field. An element's sites are numbered in the structure's order.", "The structure's stability wasn't tested in HSE06.", "The remaining notes are on the crystal's structure and ground state.", "r²SCAN can choose the wrong magnetic order, or give one to a crystal that really has none."], "caution": "Some of these results are doubtful; see the notes after them.", "structure": {"cell": {"a": 11.765, "b": 5.454, "c": 5.451}, "sites": [["Y", "8d", 0.3467, 0, 0], ["Cu", "4a", 0, 0, 0], ["O", "8e", 0.25, 0.2416, 0.25], ["O", "8f", 0, 0.2058, 0.7064]], "relaxed_in": "r²SCAN", "starting_structure": "a calculated one from the Materials Project"}, "values": {"electronic_permittivity": 4.46, "refractive_index": 2.11, "principal_refractive_indices": [1.935, 2.194, 2.197], "birefringence": 0.261, "reflectance_below_the_gap": 0.128, "electronic_polarisability_Å3_per_formula_unit": 11.2, "electronic_permittivity_tensor": [[3.75, 0, 0], [0, 4.81, 0], [0, 0, 4.83]], "born_charges_e": [{"site": "Y", "mean": 3.72, "tensor": [[3.68, 0, 0], [0, 3.74, -0.15], [0, -0.07, 3.75]]}, {"site": "Cu", "mean": 1.93, "tensor": [[0.71, 0, 0], [0, 2.53, -0.17], [0, 0.17, 2.54]]}, {"site": "O1", "mean": -2.45, "tensor": [[-2.14, 0, 0.06], [0, -2.59, 0], [0.11, 0, -2.61]]}, {"site": "O2", "mean": -2.24, "tensor": [[-1.9, 0, 0], [0, -2.41, 0.35], [0, 0.35, -2.41]]}]}, "ground_state": {"method": "r²SCAN", "program": "dft", "energy_above_hull_meV_per_atom": 19, "magnetic_order": "antiferromagnetic"}, "notes_on_the_results": {"notes": ["Where the gap without exact exchange is narrow or closed, as it is here, HSE06's electronic permittivity can be far off.", "The remaining notes are on the crystal's structure and ground state.", "An estimate puts this formula's other structure higher. It rests on a stored DFT result in the DFT code's r²SCAN+rVV10, shifted by a fit to the scale of the DFT code's r²SCAN. Only the shift depends on a structure that a learned potential relaxed.", "Without a U, the gap in r²SCAN of a compound with moments on an open d shell can be several times too narrow."]}, "run_times": {"this_property": ["HSE06 single point (14 atoms, 48 k-points, spin-polarised): 65 s on 16 vCPUs (AMD EPYC).", "HSE06 DFPT permittivity and Born charges with their ground state (14 atoms, 48 k-points, spin-polarised): 13 min on 32 vCPUs (AMD EPYC).", "Together these used 7.5 vCPU-hours."]}}